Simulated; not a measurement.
{"formula": "Rb3LiU2Se6", "space_group": "C2/m", "property": "orbital make-up of the electronic states", "method": {"name": "r²SCAN+rVV10, with Löwdin's projections of the states", "program": "our DFT code", "known_error": "In our tests on 61 crystals, our DFT code and VASP agreed within 0.05 eV on a centre and 1 point on a share nine times in ten, but another choice of orbitals often changes a share by 10 to 60% of itself, and typically moves a centre by 0.1 eV, or by 0.3 for an early metal's d and 0.7 for a metal's p."}, "notes": ["Our DFT code projects the states on free atoms' orbitals, made orthogonal by Löwdin's method, and our own script averages over energy, so counts and shares are approximate.", "A shell's centre is the mean energy of the middle 80% of its filled states, over all its element's atoms, and its marks are the means around their 10% and 90% points. Its count includes its share of the bonds, so a formally empty shell has one too.", "Energies are from the Fermi level, and states are counted down to −12 eV, or −17 for Rb 4p, U 6d and Se 4p. A shell may have gaps between its marks, so its centre is a mean and needn't be a level. Weight in a distant band can pull a mark far out, and the centre too.", "In reality the 5f states of U are much changed by spin–orbit coupling and by correlation, which are left out, so their figures are only a rough guide.", "Densities of states are of both spins, and are converged to about 5%, except beside narrow peaks and in dips. Those at the Fermi level are averaged over about 0.1 eV, so beside a steep edge they take in its tail.", "The empty d shell of Rb isn't projected on, though those of Ca, Sr and Ba are. So the other atoms' figures take in part of that weight, and can read up to about a fifth higher than they would beside one of those three.", "The rest of the states lies in shells that aren't named, such as most elements' outer s, or in no orbital, as between the atoms. Most metals' empty p shells aren't projected on, so their neighbours' counts and shares take in part of that weight.", "The d shell of U is wide enough to take in part of the neighbours' states, so its weight in the filled states and at the Fermi level can be too high.", "These states are calculated without spin–orbit coupling, which would split Rb 4p and Se 4p.", "The remaining notes are on the crystal's structure and ground state.", "A partly filled 5f shell has several states in r²SCAN, and a calculation can end in one that is up to 0.1 eV per atom above the lowest, with another gap and another ranking of the magnetic orders.", "The ground state's moments on uranium are the spins alone, without the orbital moments that spin–orbit coupling brings. The real moments on uranium, and their order, may be quite different, or they may vanish.", "r²SCAN puts the filled 5f levels of uranium too high and the empty ones too low, which can close a gap, and then makes its magnetic order unreliable.", "The ground state's two gaps alone don't show whether spin–orbit coupling has inverted the bands.", "r²SCAN+rVV10 can give a metal moments that are too large, or that the real one lacks, and can choose the wrong order."], "caution": "The crystal's structure or ground state is in some doubt; see the notes after the results.", "values": {"filled_shells": {"Rb 4p": {"electrons_per_atom": 6.0, "centre_eV": -11.73, "lower_mark_eV": -12.3, "upper_mark_eV": -11.5}, "U 6d": {"electrons_per_atom": 2.4, "centre_eV": null, "lower_mark_eV": null, "upper_mark_eV": -2.3}, "U 5f": {"electrons_per_atom": 2.9, "centre_eV": -1.05, "lower_mark_eV": -2.4, "upper_mark_eV": -0.2}, "Se 4p": {"electrons_per_atom": 4.7, "centre_eV": -2.66, "lower_mark_eV": -3.8, "upper_mark_eV": -1.8}}, "states_at_the_fermi_level_per_eV_per_atom": 0.2, "mean_states_per_eV_per_atom_in_ranges_from_the_fermi_level": {"−1.5 to 0 eV": 0.22, "−0.3 to 0 eV": 0.2, "0 to 0.3 eV": 0.21, "0 to 1.5 eV": 0.69}, "shares_at_the_fermi_level_percent": {"U 5f": 81, "Se 4p": 11, "U 6d": 5, "the rest": 3}, "states_at_the_fermi_level_per_eV_per_atom_of_its_element": {"U 6d": 0.057, "U 5f": 0.95, "Se 4p": 0.045}}, "structure": {"cell": {"a": 7.313, "b": 12.671, "c": 8.216, "beta": 107.06}, "sites": [["Rb", "2a", 0, 0, 0], ["Rb", "4g", 0, 0.3411, 0], ["Li", "2d", 0, 0.5, 0.5], ["U", "4h", 0, 0.1672, 0.5], ["Se", "4i", 0.2196, 0, 0.6927], ["Se", "8j", 0.2394, 0.326, 0.698]], "relaxed_in": "r²SCAN+rVV10", "starting_structure": "a calculated one from the Alexandria database"}, "ground_state": {"method": "r²SCAN+rVV10", "program": "our DFT code", "energy_above_hull_meV_per_atom": 8, "magnetic_order": "ferromagnetic", "kind_of_order_is_decided_in_this_method": false}, "notes_on_the_results": {"notes": ["Part of U 6d lies far down, among the s bands, which pull its lower mark down to −12.9 eV, and can pull its centre too, which comes out at −4.40 eV, so neither is given as a value.", "Within 1.5 eV of the Fermi level the density of states, per eV and atom and averaged over about 0.1 eV, is highest (2.50) at +1.45 eV. Unaveraged, it is under 0.002, as in a gap or a very light band, from about −1.52 to −0.87 eV.", "The remaining notes are on the crystal's structure and ground state.", "The magnetic order is undecided, since the lowest states are too close to rank with confidence.", "The magnetic order is in doubt, since the runs that ranked the orders may have filled the orbitals differently.", "The ground state's bands, in r²SCAN+rVV10, touch or overlap only slightly, and that functional can close a real gap."]}, "run_times": {"this_property": ["Our DFT code, r²SCAN+rVV10 single point with density of states (12 atoms, 180 k-points, 1,089-point k-mesh for the density of states, spin-polarised): 4.1 min on 16 vCPUs (Intel Xeon)."]}}